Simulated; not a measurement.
{"formula": "Ag2Cu3F8", "space_group": "P-1", "property": "electric field gradients and quadrupole couplings", "method": {"name": "r²SCAN+U (U = 3 eV on Cu)", "program": "dft", "known_error": "In our tests on 74 crystals, none a known magnet or with a U, 83 quadrupole couplings lay typically 10% from the measured ones, but small ones can be far off, and in four salts with nearly degenerate d orbitals Fe's Mössbauer splittings were mostly 1.6 to 3 times too large."}, "notes": ["The gradients are for atoms at rest. Vzz is the tensor's principal value of largest size. A coupling is the size of eQVzz/h, for the isotope's tabulated quadrupole moment Q (Stone, IAEA, INDC(NDS)-0833, 2021). A site's number counts its element's sites in the structure's order.", "The gradients are those of the magnetic state, whose order, uneven filling of the orbitals or slight distortion can give a site a gradient or an asymmetry that the structure's symmetry forbids. Where it makes a site's atoms differ, the largest is given. An NQR line leaves out the hyperfine field of that order, which would split it.", "The remaining notes are on the crystal's structure and ground state.", "In our tests on five chlorides and bromides, the gap in r²SCAN with a U was up to 1.5 eV too narrow. We have tested no fluoride, whose gap may be several eV too narrow.", "r²SCAN+U can choose the wrong magnetic order, or give one to a crystal that really has none.", "Where Cu is beyond divalent, the gap and the moments can be false: r²SCAN with a U gave both to LaCuO₃, whose films are paramagnetic metals (Wang et al., arXiv:2504.07369, 2025).", "With a U, an order of the d orbitals can distort a crystal far more than it really does."], "caution": "Some of these results are doubtful; see the notes after them.", "values": {"sites": {"Ag": {"Vzz_1e21_V_per_m2": 3.31, "asymmetry": 0.69}, "Cu1": {"Vzz_1e21_V_per_m2": -22.7, "asymmetry": 0.34, "Vzz_axis": "at 90° to its shortest bond (to F)", "isotope": "63Cu", "quadrupole_coupling_size_MHz": 121, "highest_NQR_line_MHz": 61.6}, "Cu2": {"Vzz_1e21_V_per_m2": 21.5, "asymmetry": 0.84, "Vzz_axis": "towards a neighbouring F", "isotope": "63Cu", "quadrupole_coupling_size_MHz": 114, "highest_NQR_line_MHz": 63.5}, "F1": {"Vzz_1e21_V_per_m2": -6.24, "asymmetry": 0.48}, "F2": {"Vzz_1e21_V_per_m2": -7.64, "asymmetry": 0.51}, "F3": {"Vzz_1e21_V_per_m2": 5.8, "asymmetry": 0.51}, "F4": {"Vzz_1e21_V_per_m2": 8.47, "asymmetry": 0.65}}}, "structure": {"cell": {"a": 5.441, "b": 6.174, "c": 6.23, "alpha": 116, "beta": 107.43, "gamma": 91.08}, "sites": [["Ag", "2i", 0.1681, 0.7138, 0.4326], ["Cu", "1a", 0, 0, 0], ["Cu", "2i", 0.4876, 0.7456, 0.0035], ["F", "2i", 0.1019, 0.6899, 0.8103], ["F", "2i", 0.1228, 0.1318, 0.8173], ["F", "2i", 0.4317, 0.0551, 0.2192], ["F", "2i", 0.4755, 0.5614, 0.2252]], "relaxed_in": "r²SCAN+U (U = 3 eV on Cu)", "starting_structure": "a calculated one from the Alexandria database"}, "ground_state": {"method": "r²SCAN+U", "program": "dft", "energy_above_hull_meV_per_atom": 33, "magnetic_order": "ferromagnetic", "kind_of_order_is_decided_in_this_method": false}, "notes_on_the_results": {"notes": ["By Löwdin's projections, Cu1's d orbitals hold 9.17 electrons, and dxy + dx²−y² − (dxz + dyz)/2 − dz² is −0.76, with z along the axis of Vzz; Cu2's d orbitals hold 9.17 electrons, and dxy + dx²−y² − (dxz + dyz)/2 − dz² is +0.70, with z along the axis of Vzz. These counts move charge from anions to cations, so they compare only between sites with like neighbours, and to about 0.03 electron. A positive imbalance makes Vzz more positive, but uneven p orbitals, which aren't counted, often outweigh it.", "Where the asymmetry is near 1, Vzz's sign and axis say little.", "The remaining notes are on the crystal's structure and ground state.", "The crystal's relaxation began in space group C2/m with 13 atoms in the primitive cell, and didn't keep that symmetry.", "The magnetic order is undecided, since the lowest states are too close to rank with confidence.", "The gap depends on the order: in r²SCAN+U and on the same k-points, another state, with opposed spins and no net moment, has a gap that is 0.12 eV wider.", "The electrons with a U may settle in several states, and this is the lowest that a search found in this cell."]}, "run_times": {"this_property": ["r²SCAN+U single point with electric field gradients (26 atoms, 120 k-points, spin-polarised): 90 s on 16 vCPUs (AMD EPYC).", "r²SCAN+U single point (26 atoms, 120 k-points, spin-polarised): 1.8 min on 16 vCPUs (AMD EPYC).", "Together these used 53 vCPU-minutes."]}}